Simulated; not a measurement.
{"formula": "B4CO4", "space_group": "I-4", "property": "effective masses", "method": {"name": "r²SCAN without spin–orbit coupling or phonons, as the bare bands' conductivity masses, averaged over each edge's carriers at 300 K", "program": "The DFT code and BoltzTraP2 26.3.1", "known_error": "In our tests against HSE06 with spin–orbit coupling, r²SCAN's mean masses were 8% off for the electrons of 12 semiconductors and 13% off for the holes of nine, which were mostly too light."}, "notes": ["A carrier's mass is the harmonic mean over directions.", "The distance to the next band is the least at one k-point, among the states within 0.1 eV of the edge.", "Coordinates of k are in the reciprocal axes of the conventional cell.", "The remaining notes are on the crystal's structure and ground state.", "The gap in r²SCAN is typically 20 to 30% too narrow, by our tests."], "structure": {"cell": {"a": 5.7, "c": 3.69}, "sites": [["B", "8g", 0.1027, 0.1958, 0.2498], ["C", "2a", 0, 0, 0], ["O", "8g", 0.1113, 0.7163, 0.4609]], "relaxed_in": "r²SCAN", "starting_structure": "a calculated one from the Open Quantum Materials Database"}, "values": {"electron_mass_mₑ": 0.55, "electron_masses_by_direction_mₑ": {"in the ab plane": 0.61, "along c": 0.47}, "electron_density_of_states_mass_mₑ": 0.92, "effective_density_of_conduction_states_at_300_K_per_cm3": 2.2e+19, "conduction_bottom_at": "zone-boundary point k = (0.5, 0.5, 0)", "distance_to_the_next_conduction_band_eV": 2.12, "hole_mass_mₑ": 2.5, "hole_masses_by_direction_mₑ": {"in the ab plane": 3.8, "along c": 1.4}, "hole_density_of_states_mass_mₑ": 3.4, "effective_density_of_valence_states_at_300_K_per_cm3": 1.6e+20, "valence_top_at": "Γ", "distance_to_the_next_valence_band_eV": 0.37}, "ground_state": {"method": "r²SCAN", "program": "dft", "energy_above_hull_meV_per_atom": 77, "magnetic_order": "none"}, "run_times": {"this_property": ["r²SCAN single point with band energies, 5 runs (9 atoms, 160 k-points): from 8 s (bands at 125 k-points) to 17 s (bands at 320 k-points) on 4 vCPUs (Intel Xeon), summing to 59 s.", "BoltzTraP2, band interpolation and Boltzmann transport (9 atoms, 4 bands, 641 irreducible k-points): 11 s on 4 vCPUs (AMD EPYC).", "Together these used 4.7 vCPU-minutes."]}}